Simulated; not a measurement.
{"film": "amorphous In–Ga–Zn oxide (In:Ga:Zn = 4:1:1)", "defect": "an oxygen vacancy", "method": "Plane-wave PAW DFT in VASP 6.6.1, with the potentials In_d, Ga_d_GW, Zn, O and H, at 450 eV, in a periodic amorphous cell of about 72 metal atoms, made self-consistent at the one k-point (¼, ¼, ¼). Each run begins with a rough one in PBEsol, which in a charged cell gives a BRMIX warning, as it starts from neutral atoms. Every run is a single point at a structure that r²SCAN relaxed in our DFT code, in a cell that a learned potential had quenched. A defect's structure is a minimum from a search about one site. It needn't be the lowest there, nor its charge the stable one. The cell has one defect for about 100 O, and a uniform background cancels any charge. Its O are matched to the perfect film's by the least movement, which also names any vacant site, and a distance from the defect is from the nearest of that site and its H. r²SCAN and LAK are meta-GGAs, and HSE06 is a screened hybrid. A shift is a core electron's binding energy, as XPS sees it, less its element's mean in the perfect cell. An initial-state shift has no hole, and is that of the depth of r²SCAN's 1s level, for the metals too. A shift with the hole comes from the cost in total energy of taking an electron from one atom's O 1s, In 3d, Ga 2p or Zn 2p shell and out of the cell, while the valence electrons relax, without spin, and the atoms and the other core electrons are held. That cost less the 1s level's depth is set against its mean over eight O, or two atoms of that metal, drawn at random from the perfect cell, and the difference is added to the initial-state shift. A defect's cell is aligned with the perfect one on the levels of the half of the atoms that lie furthest from the defect. The atoms described are any hydroxyl's O, the nearest metal to any H on metal and, where electrons are trapped, the nearby metal or pair of metals whose spheres gain most s electrons in r²SCAN. Beside an H, those must also match the metals that hold the electrons in our DFT code. If that leaves no O or no metal, the most changed one is added, which is that within 4 Å whose 1s level the defect moves most, up or down. In, Ga and Zn count as bonded to O within 2.65, 2.35 and 2.5 Å, and to H within 2.45, 2.2 and 2.25, and H to O within 1.3.", "film's_making": "The film is modelled by 7 cubic, periodic and stoichiometric cells of 174 atoms, with no surface and no hydrogen of their own. A learned potential cooled each from a melt, at 10 K/ps from 1,900 to 700 K, at no pressure. 1 more of this film's cells was dropped for beginning to crystallise. r²SCAN relaxed the cells to zero pressure, though a cube keeps a shear stress of about 1 GPa, and aged them: it put a vacancy (neutral, and +2) or a proton at each O, or a hydride beside each metal atom, relaxed, undid that and relaxed again, and kept any form that was over 0.04 eV lower with no O–O or metal–metal bond. A wider search can still find lower ones. A sputtered or ALD film isn't made so, and its structure may differ.", "known_errors": "An initial-state shift can have the wrong sign beside a defect: in our first 450 or so defects, r²SCAN's hole added 0.4 to 1.0 eV at a hydroxyl, and took 0.3 to 1.0 eV from a metal with trapped electrons, 0.2 ± 0.1 from a hydride's metal and 0.1 ± 0.2 from an O beside a vacancy. Beside a charged defect that was alone, with no free carriers, the shifts would be roughly 0.2 eV higher for each positive charge and lower for each negative one, which can be 100% of them, and that isn't added. The few drawn atoms leave the zero of the shifts with a hole unsure by about 0.04 eV, or 8% of a shift of 0.5 eV. In five defects' cells, a cutoff of 600 eV or four k-points moved r²SCAN's shifts by at most 0.01 eV, or 2% of their mean size. Between gases, such shifts were within about 5% of those of PySCF with all electrons, though each metal had only two or three gases. No larger cell was tried, and no second code has repeated a film.", "lab_check": "Against hydroxyls' measured O 1s shifts in eight crystalline hydroxides and oxyhydroxides, r²SCAN's were 14% (0.16 eV) off on average, mostly too small, which passes our bar of 25%. LAK's and HSE06's were 12% off. In amorphous InGaZnO₄, ZnGa₂O₄ and ZnAl₂O₄, seven separations of O 1s from a metal's line, less the same in that metal's own oxide, were 92% (0.23 eV) off in r²SCAN, which misses that bar, though the sources themselves scatter by 0.1 to 0.3 eV. The shifts of metal–metal bonds in GaSe and InSe had the right sign and were 33% too small, but are too few for a test. No shift at a vacancy or a hydride was checked.", "series": "XPS shifts: oxygen vacancies in amorphous In–Ga–Zn oxide (In:Ga:Zn = 4:1:1)", "cell": {"name": "cell 6, site 170", "atoms_with_no_defect": "In48 Ga12 Zn12 O102", "side_Å": 13.17, "film's_density_g/cm³": 6.37}, "charge": "+2", "metals_about_the_vacant_site_in_the_perfect_film": "In3", "atoms_within_4_Å_of_the_defect_or_described_below,_by_their_numbers_in_this_cell,_xyz_in_Å": "the vacant site: 0.00 0.00 0.00; In 2: 1.19 -1.74 0.81; O 147: -1.62 1.57 0.68; In 45: -2.13 0.64 -1.22; O 127: -0.83 -0.53 -2.40; O 110: 2.02 0.03 1.67; In 40: 0.30 2.04 1.83; O 119: -0.79 -2.04 1.69; In 25: -2.06 -0.41 2.15; O 155: 2.15 -2.01 -1.00; O 89: -3.01 -0.74 0.20; O 111: -0.80 2.26 -1.99; In 28: 0.64 0.74 -2.98; O 92: -0.46 0.60 3.10; O 122: 2.42 0.93 -1.99; O 134: 0.91 3.18 0.29; Zn 71: 2.30 2.35 -0.81; O 164: 0.08 -3.70 -0.18; Ga 53: -0.55 3.63 -0.78; Zn 61: 1.57 0.12 3.63", "atoms": [{"line": "O 1s of atom 127", "is": "the most changed O within 4 Å", "neighbours_(and_how_many_O_each_metal_has)": "In at 2.03 Å (5 O), In at 2.11 Å (5 O), In at 2.19 Å (4 O)", "from_the_defect_Å": 2.59, "in_the_perfect_film": "In at 2.00 Å (5 O), In at 2.12 Å (5 O), In at 2.15 Å (6 O)", "moved_from_there_Å": 0.34, "initial-state_shift_in_r²SCAN_eV": -0.22, "of_which_the_change_from_the_perfect_film_eV": 0.59, "shift_with_the_hole_eV": {"r²SCAN": -0.31, "LAK": -0.28, "HSE06": -0.3}}, {"line": "In 3d of atom 2", "is": "the most changed metal within 4 Å", "neighbours": "O at 2.06, 2.10, 2.14, 2.19 and 2.45 Å; nearest metal In at 3.09 Å", "from_the_defect_Å": 2.26, "in_the_perfect_film": "O at 2.07, 2.12, 2.17, 2.32, 2.34 and 2.41 Å; nearest metal In at 3.15 Å", "moved_from_there_Å": 0.23, "initial-state_shift_in_r²SCAN_eV": 0.75, "of_which_the_change_from_the_perfect_film_eV": 0.7, "shift_with_the_hole_eV": {"r²SCAN": 0.7, "LAK": 0.71, "HSE06": 0.75}}], "other_atoms_within_4_Å": {"columns": "the atom (and its neighbours), its distance from the defect in Å, its initial-state shift in r²SCAN, and the change in that from the perfect film, in eV", "rows": ["O 147 (In3Ga, was In2Ga2) 2.36 0.35 0.52", "In 45 (5 O, was 6 O) 2.54 -0.10 0.48", "O 110 (In3Zn) 2.62 0.64 0.42", "In 40 (6 O) 2.75 0.49 0.47", "O 119 (In4) 2.76 0.65 0.51", "In 25 (6 O, was 5 O) 3.00 0.32 0.26", "O 155 (In2Ga) 3.11 0.43 0.35", "O 89 (In2Ga) 3.11 -0.04 0.14", "O 111 (In3Ga) 3.12 -0.02 0.32", "In 28 (5 O) 3.14 0.10 0.29", "O 92 (In3Zn, was In3) 3.19 -0.18 0.17", "O 122 (In2Zn) 3.27 -0.11 0.11", "O 134 (InGaZn, was InGaZn2) 3.32 0.65 -0.03", "Zn 71 (4 O) 3.39 0.13 -0.15", "O 164 (In4) 3.70 0.03 0.16", "Ga 53 (4 O, was 5 O) 3.76 -0.16 0.12", "Zn 61 (5 O, was 4 O) 3.96 0.04 -0.02"]}, "initial-state_shifts_in_r²SCAN_of_the_cell's_101_O": {"mean_change_from_the_perfect_film_of_the_11_within_4_Å_eV": 0.3, "greatest_eV": {"here": 0.65, "at_the_same_sites_in_the_perfect_film": 0.69}, "number_over_+0.8_eV": {"here": 0, "at_the_same_sites_in_the_perfect_film": 0}}, "rough_addition_to_the_shifts_beside_the_defect_if_it_were_alone,_with_no_background_or_free_carriers,_as_a_point_charge_in_the_film's_calculated_static_permittivity_eV": 0.36, "mean_seconds_for_one_hole_on_16_vCPUs,_with_the_last_two_starting_from_r²SCAN's_orbitals": {"the start in PBEsol": 278, "r²SCAN": 468, "LAK": 702, "HSE06": 2841}, "run_times": ["r²SCAN ground state, with core levels and field gradients, in VASP, 2 runs (173 to 174 atoms): 767 to 996 s each on 16 vCPUs (AMD EPYC).", "single points with a core hole in r²SCAN, then LAK, then HSE06, in VASP, 2 runs (173 atoms): 3,854 to 4,729 s each on 16 vCPUs (AMD EPYC).", "LAK ground state, with core levels and field gradients, in VASP (173 atoms): 634 s on 16 vCPUs (AMD EPYC).", "HSE06 ground state, with core levels and field gradients, in VASP (173 atoms): 3,240 s on 16 vCPUs (AMD EPYC)."]}